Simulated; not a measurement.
{"formula": "C12H6N2O2S2", "space_group": "P2_1/c", "property": "Bader charges", "method": {"name": "r²SCAN+rVV10, with Bader's analysis of the density", "program": "our DFT code", "known_error": "In our tests on over 100 crystals, our DFT code's and VASP's mean charges of an element differed by 0.01 e in the median, and by about 0.3 e at most, in perchlorates, where our DFT code's match a calculation with all the electrons."}, "notes": ["Sites are numbered by element in the order of the structure's list, and are given only where an element's atoms differ by 0.05 e or more.", "A Bader charge is not an oxidation state: in a salt it's usually smaller, and in an alloy it also counts how the atoms share the space.", "Our own script averages the atoms' charges, and gives any maximum of the density on a bond between two like atoms of a non-metal or metalloid to those atoms."], "caution": "The crystal's structure or ground state is in some doubt; see the notes after the results.", "values": {"mean_charges_e": {"C": 0.25, "H": 0.25, "O": -1.24, "N": -1.36, "S": 0.37}, "charges_of_unlike_sites_e": {"C1": 1.49, "C2": 0.03, "C3": -0.2, "C4": 0.41, "C5": 0.02, "C6": -0.27, "H1": 0.54, "H2": 0.1, "H3": 0.12}, "mean_basin_volumes_Å3": {"C": 9.2, "H": 5.3, "O": 18.0, "N": 15.1, "S": 24.1}}, "structure": {"cell": {"a": 8.157, "b": 4.682, "c": 15.422, "beta": 115.28}, "sites": [["C", "4e", 0.0035, 0.0752, 0.3762], ["C", "4e", 0.0419, 0.5855, 0.0393], ["C", "4e", 0.1794, 0.7044, 0.5633], ["C", "4e", 0.212, 0.5925, 0.6529], ["C", "4e", 0.3444, 0.1217, 0.1858], ["C", "4e", 0.4146, 0.1663, 0.1197], ["H", "4e", 0.0995, 0.6807, 0.7533], ["H", "4e", 0.3879, 0.2371, 0.2527], ["H", "4e", 0.4812, 0.6836, 0.8755], ["O", "4e", 0.1151, 0.5837, 0.8665], ["N", "4e", 0.103, 0.7276, 0.6889], ["S", "4e", 0.3176, 0.5436, 0.5193]], "relaxed_in": "r²SCAN+rVV10", "starting_structure": "a measured one from the Crystallography Open Database"}, "ground_state": {"method": "r²SCAN+rVV10", "program": "our DFT code", "energy_above_hull_meV_per_atom": 249, "magnetic_order": "none"}, "notes_on_the_results": {"notes": ["The basins leave out 4% of the cell, where the density is under 0.001 electrons per bohr³.", "The remaining notes are on the crystal's structure and ground state.", "In our tests on crystals of molecules, so narrow a gap in r²SCAN+rVV10 was typically 25 to 40% narrower than HSE06's, which may itself be too narrow."]}, "run_times": {"this_property": ["Our DFT code, r²SCAN+rVV10 single point with Bader charges (48 atoms, 80 k-points): 19 s on 16 vCPUs (AMD EPYC)."]}}